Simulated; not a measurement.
{"formula": "Ba2S3", "space_group": "I4_1md", "property": "Bader charges", "method": {"name": "r²SCAN+rVV10, with Bader's analysis of the density", "program": "our DFT code", "known_error": "In our tests on over 100 crystals, our DFT code's and VASP's mean charges of an element differed by 0.01 e in the median, and by about 0.3 e at most, in perchlorates, where our DFT code's match a calculation with all the electrons."}, "notes": ["Sites are numbered by element in the order of the structure's list, and are given only where an element's atoms differ by 0.05 e or more.", "A Bader charge is not an oxidation state: in a salt it's usually smaller, and in an alloy it also counts how the atoms share the space.", "Our own script averages the atoms' charges, and gives any maximum of the density on a bond between two like atoms of a non-metal or metalloid to those atoms.", "The remaining notes are on the crystal's structure and ground state.", "The gap in r²SCAN+rVV10 is typically 20 to 30% too narrow, by our tests."], "values": {"mean_charges_e": {"Ba": 1.46, "S": -0.97}, "charges_of_unlike_sites_e": {"S1": -1.41, "S2": -0.75}, "mean_basin_volumes_Å3": {"Ba": 26.1, "S": 30.0}}, "structure": {"cell": {"a": 5.949, "c": 16.091}, "sites": [["Ba", "4a", 0, 0, 0], ["Ba", "4a", 0, 0, 0.4003], ["S", "4a", 0, 0, 0.1978], ["S", "8b", 0, 0.3226, 0.8376]], "relaxed_in": "r²SCAN+rVV10", "starting_structure": "a calculated one from the Materials Project"}, "ground_state": {"method": "r²SCAN+rVV10", "program": "our DFT code", "energy_above_hull_meV_per_atom": 40, "magnetic_order": "none"}, "run_times": {"this_property": ["Our DFT code, r²SCAN+rVV10 single point with Bader charges (10 atoms, 147 k-points): 18 s on 4 vCPUs (AMD EPYC)."]}}